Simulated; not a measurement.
{"formula": "Ni2Te3O8", "space_group": "C2/c", "property": "band gap", "method": {"name": "HSE06, without phonons or spin–orbit coupling, but for the values that name the coupling", "program": "dft", "known_error": "In our tests on 44 magnetic insulators of 3d metals, HSE06 missed the measured gap, mostly an edge of absorption, by 0.7 eV on average, and was usually too wide."}, "notes": ["Whether the gap is direct is judged in the zone of the magnetic cell, which is twice as large as the crystal's primitive cell and folds its bands.", "Excitations within a partly filled d shell can absorb light far below this gap.", "That is with the moments along c, and is only an estimate, since a magnet's band edges may be other states in the two methods.", "The remaining notes are on the crystal's structure and ground state.", "r²SCAN+U can choose the wrong magnetic order, or give one to a crystal that really has none."], "values": {"band_gap_eV": 4.37, "gap_type": "indirect", "least_direct_gap_eV": 4.43, "band_gap_with_spin_orbit_eV": 4.34, "sizes_of_the_largest_moments_within_atomic_spheres_μB": {"Ni": 1.71}}, "structure": {"cell": {"a": 12.466, "b": 5.219, "c": 11.499, "beta": 98.56}, "sites": [["Ni", "8f", 0.2351, 0.1796, 0.3559], ["Te", "4e", 0, 0.8221, 0.25], ["Te", "8f", 0.1353, 0.1835, 0.0572], ["O", "8f", 0.0815, 0.0515, 0.3539], ["O", "8f", 0.113, 0.1468, 0.6322], ["O", "8f", 0.2014, 0.3447, 0.1966], ["O", "8f", 0.2343, 0.4911, 0.974]], "relaxed_in": "r²SCAN+U (U = 2.4 eV on Ni)", "starting_structure": "a calculated one from the Materials Project"}, "ground_state": {"method": "r²SCAN+U", "program": "dft", "energy_above_hull_meV_per_atom": 0, "band_gap_eV": 3.49, "band_gap_with_spin_orbit_eV": 3.46, "magnetic_order": "antiferromagnetic"}, "notes_on_the_results": {"notes": ["The gap with spin–orbit coupling is HSE06's, less the 0.03 eV that the coupling takes from the gap in r²SCAN+U on this structure."]}, "run_times": {"this_property": ["HSE06 single point with band energies (52 atoms, 8 k-points, bands at 4 k-points, spin-polarised): 1.7 min on 32 vCPUs (AMD EPYC)."]}}